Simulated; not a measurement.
{"material": "amorphous La₄₁Ti₄₀Ta₁₉ oxide", "family": "optical oxide films and glasses", "design": {"base": "La", "second": "Ta", "second_percent": 19, "third": "Ti", "third_percent": 40, "fourth": null, "fourth_percent": 0}, "nominal_atomic_percent": {"La": 14.19, "O": 65.4, "Ta": 6.57, "Ti": 13.84}, "method": "One cell of this glass, which learned potentials quenched from the melt and DFT then relaxed. One cell's values scatter about the glass's. Springs kept the hot anions from pairing. So fast a quench leaves more disorder than a real glass has, and the composition may really crystallise or unmix. VASP then calculated the cells in r²SCAN+rVV10 at one k-point, without spin. A cell counts as relaxed if no force is over 0.15 eV/Å. A learned potential proposes how the ions follow a strain or a field, and directions in which it slides are pinned. That can leave one cell's modulus a fifth too high. The moduli are Voigt's averages, an upper bound. Neighbours are counted within 1.32 times the cation's usual distance to its three nearest anions, and their means are over the cations. The mean bond length averages each kind of bond's median. The formation energy is from the elements' crystals and molecules, whose runs had their own cutoff and k-meshes, with no correction. The electrons' responses are plain r²SCAN's. The spectrum is of independent electrons on a finer mesh, with the empty bands raised by HSE06's shift. Tauc's line is fitted where α is 30,000 to 200,000 per cm, and no gap is given where it ends well below the cells' lowest transitions. The index is at 633 nm, from ε∞ in a finite field, with that spectrum's dispersion.", "check_against_measurements": {"summary": "Against measurements on dense films and bulk glasses of oxides and oxynitrides, this method's mean error, and its root-mean-square error in a change, were: density 1% low and 5% (45 cases); Young's modulus 18% low and 21% (29 cases); index 1% high and 3% (34 cases); dielectric constant κ 3% low and 37% (76 cases); Tauc gap 13% low and 23% (31 cases, and 1 with no value). Over amorphous materials of all sorts, they were 1% high and 2% for 50 bond lengths, and 1% high and 13% for 53 coordination numbers. No formation energy or thermal conductivity was compared.", "properties": {"density": {"bar": "met", "least_change_taken_as_resolved": "12%"}, "Young's modulus": {"bar": "missed, with an error in a change of 21% (23% among films), against a bar of 11% and 64% for predicting no change", "least_change_taken_as_resolved": "26%"}, "refractive index": {"bar": "missed, with an error in a change of 4.1% among films, against a bar of 3.5% and 19% for predicting no change", "least_change_taken_as_resolved": "7%"}, "dielectric constant κ": {"bar": "missed, with an error in a change of 37% (45% among films), against a bar of 15% and 90% for predicting no change", "least_change_taken_as_resolved": "57%"}, "Tauc gap": {"bar": "missed, with an error in a change of 23%, against a bar of 9% and 39% for predicting no change", "least_change_taken_as_resolved": "26%"}, "mean bond length": {"bar": "missed, with an error in a change of 2.7% among films, against a bar of 2% and 22% for predicting no change", "least_change_taken_as_resolved": "4%"}, "mean coordination number": {"bar": "missed, with an error in a change of 13% (15% among films), against a bar of 10% and 69% for predicting no change", "least_change_taken_as_resolved": "17%"}}}, "known_limit": "In the comparison with measurements, five of nine films with much La or Zr had a calculated κ of 1.6 to 1.8 times the measured one, though two of LaLuO₃ had a third too little. So a rise in κ that comes from adding either may not be real.", "atoms_in_the_cell": {"La": 14, "O": 64, "Ta": 6, "Ti": 14}, "density_g_per_cm3": 5.758, "youngs_modulus_gpa": 89.616, "mean_coordination": 6.441, "mean_bond_length_angstrom": 2.221, "formation_energy_ev_per_atom": -3.495, "static_dielectric_constant": 19.313, "refractive_index": 2.111, "tauc_gap_ev": 4.746, "bulk_modulus_gpa": 80.594, "shear_modulus_gpa": 34.083, "electronic_dielectric_constant": 4.283, "hse06_gap_between_levels_at_gamma_ev": 4.419, "failures": [], "structure_from_the_learned_potential": {"cubic_cell_side_angstrom": 11.107, "positions_angstrom": {"La": [[10.749, 0.441, 9.219], [3.496, 5.188, 10.076], [9.441, 7.779, 3.986], [1.163, 2.064, 5.634], [7.58, 0.072, 7.6], [1.552, 7.661, 1.682], [4.287, 0.699, 9.064], [10.996, 7.004, 8.901], [8.015, 3.915, 9.214], [10.766, 0.14, 1.939], [2.599, 5.841, 5.755], [6.381, 6.59, 6.997], [4.353, 10.773, 1.989], [6.537, 3.797, 1.988]], "O": [[6.677, 0.488, 1.654], [2.379, 3.403, 0.588], [4.507, 6.934, 8.54], [8.024, 7.407, 2.001], [9.28, 9.42, 5.809], [8.061, 0.975, 5.298], [8.107, 4.104, 6.403], [5.629, 6.085, 2.67], [8.829, 10.457, 3.373], [8.586, 1.528, 9.318], [1.324, 8.392, 5.521], [3.505, 9.355, 8.484], [5.365, 10.867, 7.004], [3.772, 1.273, 3.958], [10.534, 6.596, 2.027], [2.748, 4.586, 7.846], [9.481, 7.514, 10.665], [4.113, 1.264, 0.295], [9.728, 4.61, 0.149], [3.999, 1.966, 6.324], [2.006, 6.024, 3.5], [8.381, 2.007, 2.953], [0.567, 3.895, 2.211], [6.204, 2.602, 4.272], [1.057, 2.218, 8.046], [0.791, 9.774, 0.318], [2.491, 3.633, 4.432], [10.225, 4.639, 8.186], [5.764, 10.709, 4.234], [2.75, 10.452, 5.866], [0.859, 9.453, 8.455], [4.776, 4.423, 5.832], [8.31, 6.768, 8.443], [1.988, 0.705, 1.841], [5.987, 4.779, 8.404], [4.434, 7.416, 5.251], [0.202, 9.093, 3.113], [3.826, 9.52, 10.914], [0.343, 0.179, 4.436], [7.222, 5.629, 0.404], [4.115, 2.965, 9.151], [9.987, 6.331, 5.807], [0.186, 2.036, 0.039], [9.176, 0.037, 0.292], [1.879, 7.193, 7.613], [7.154, 2.726, 0.019], [1.804, 7.63, 10.318], [4.263, 3.745, 2.73], [2.865, 9.251, 3.189], [0.752, 4.338, 6.338], [8.037, 4.568, 3.623], [2.063, 0.403, 9.899], [10.216, 0.643, 6.88], [5.59, 8.669, 2.307], [2.782, 5.747, 1.177], [7.141, 7.509, 4.798], [9.048, 9.623, 8.845], [6.437, 8.663, 8.363], [4.78, 7.009, 11.071], [1.019, 4.797, 9.946], [6.313, 2.211, 7.809], [6.422, 11.069, 9.851], [10.052, 3.074, 5.06], [6.72, 8.471, 10.807]], "Ta": [[2.395, 4.449, 2.499], [8.152, 3.089, 4.71], [4.94, 8.348, 9.642], [7.563, 0.878, 10.996], [4.404, 0.215, 5.482], [5.6, 7.546, 3.804]], "Ti": [[9.72, 11.003, 5.303], [1.522, 9.671, 4.294], [1.072, 3.975, 8.205], [4.357, 3.081, 4.532], [2.038, 9.464, 10.16], [2.103, 8.906, 7.247], [8.07, 8.28, 9.438], [0.294, 3.805, 0.379], [5.007, 3.409, 7.614], [2.326, 1.562, 0.332], [6.372, 7.156, 1.034], [7.433, 0.461, 3.428], [9.986, 4.674, 6.313], [9.175, 6.335, 0.911]]}}, "structure_relaxed_by_dft": {"cubic_cell_side_angstrom": 11.086, "positions_angstrom": {"La": [[10.688, 0.455, 9.136], [3.586, 5.199, 10.037], [9.392, 7.639, 4.032], [1.158, 1.953, 5.613], [7.494, 0.108, 7.55], [1.542, 7.559, 1.73], [4.167, 0.678, 9.005], [10.952, 6.786, 9.023], [8.032, 4.063, 9.303], [10.735, 0.017, 1.895], [2.647, 5.791, 5.713], [6.399, 6.556, 6.972], [4.312, 10.752, 1.931], [6.56, 4.042, 2.043]], "O": [[6.631, 0.614, 1.652], [2.373, 3.39, 0.587], [4.52, 6.921, 8.48], [8.063, 7.585, 1.988], [9.282, 9.396, 5.762], [8.0, 1.025, 5.252], [8.09, 4.143, 6.502], [5.657, 6.4, 2.762], [8.829, 10.591, 3.34], [8.507, 1.618, 9.266], [1.358, 8.226, 5.524], [3.412, 9.254, 8.427], [5.267, 10.788, 6.988], [4.06, 1.117, 3.891], [10.474, 6.562, 2.061], [2.91, 4.496, 7.728], [9.514, 7.708, 10.66], [4.023, 1.227, 0.251], [9.855, 4.86, 11.005], [3.866, 1.872, 6.237], [1.975, 5.91, 3.504], [8.549, 2.181, 2.876], [0.549, 3.947, 2.129], [6.313, 2.526, 4.124], [1.185, 2.142, 8.001], [0.879, 9.636, 0.462], [2.53, 3.461, 4.34], [10.294, 4.489, 8.198], [5.345, 9.969, 4.372], [2.506, 10.462, 5.929], [0.767, 9.3, 8.532], [4.849, 4.296, 5.755], [8.322, 6.708, 8.511], [1.944, 0.769, 1.873], [5.945, 4.743, 8.416], [4.442, 7.36, 5.347], [0.131, 8.972, 3.172], [3.84, 9.498, 10.814], [0.306, 0.138, 4.37], [7.322, 5.701, 0.499], [4.09, 2.925, 9.17], [9.99, 6.285, 5.905], [0.154, 2.077, 11.054], [9.115, 0.12, 0.262], [1.793, 7.015, 7.651], [7.157, 2.846, 0.077], [1.845, 7.521, 10.368], [4.327, 3.732, 2.722], [2.808, 9.191, 3.218], [0.826, 4.264, 6.305], [7.998, 4.697, 3.779], [1.954, 0.32, 9.913], [10.198, 0.685, 6.803], [5.579, 8.778, 2.118], [2.913, 5.712, 1.207], [7.094, 7.685, 4.858], [8.962, 9.734, 8.793], [6.459, 8.651, 8.279], [4.877, 6.989, 11.011], [1.176, 4.74, 9.849], [6.188, 2.148, 7.672], [6.337, 0.049, 9.817], [9.998, 3.088, 5.084], [6.739, 8.516, 10.729]], "Ta": [[2.43, 4.376, 2.46], [8.097, 3.184, 4.834], [4.98, 8.331, 9.602], [7.518, 0.99, 10.914], [4.233, 0.027, 5.501], [5.523, 7.975, 3.95]], "Ti": [[9.657, 10.979, 5.228], [1.437, 9.55, 4.319], [1.23, 3.9, 8.136], [4.385, 2.963, 4.5], [2.008, 9.351, 10.168], [1.994, 8.744, 7.297], [8.075, 8.322, 9.403], [0.322, 3.836, 0.316], [4.946, 3.403, 7.595], [2.252, 1.543, 0.319], [6.335, 7.32, 1.178], [7.553, 0.791, 3.277], [10.036, 4.619, 6.366], [9.139, 6.483, 0.877]]}}, "run_times": ["melt and quench on the learned potential PET-MAD-S 1.6 (with VASP's single points, to correct its pressure), 6 runs (98 to 104 atoms): 7,317 to 10,290 s each on 4 vCPUs (AMD EPYC, Intel Xeon).", "r²SCAN+rVV10 relaxation in VASP, 6 runs (98 to 104 atoms): 568 to 9,259 s each on 16 vCPUs (AMD EPYC, Intel Xeon).", "r²SCAN response to a field in VASP, 4 runs (98 to 104 atoms): 1,686 to 4,693 s each on 16 vCPUs (AMD EPYC, Intel Xeon).", "r²SCAN+rVV10 force constants in VASP, 4 runs (98 to 104 atoms): 708 to 1,603 s each on 16 vCPUs (AMD EPYC, Intel Xeon).", "r²SCAN+rVV10 elastic constants in VASP, 5 runs (98 to 104 atoms): 1,871 to 4,397 s each on 16 vCPUs (AMD EPYC, Intel Xeon).", "HSE06 levels in VASP, 4 runs (98 to 104 atoms): 436 to 779 s each on 16 vCPUs (AMD EPYC).", "r²SCAN optical spectrum in VASP, 4 runs (98 to 104 atoms): 1,049 to 1,551 s each on 16 vCPUs (AMD EPYC, Intel Xeon).", "r²SCAN+rVV10 elastic constants in VASP, with no result: 2,099 s on 16 vCPUs (AMD EPYC)."]}